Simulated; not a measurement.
{"material": "bilayer ZrS₃", "family": "van der Waals bilayers", "design": {"layer": "ZrS3"}, "joint": "bilayer ZrS₃", "method": "Two layers in vacuum, at 0 K, with their atoms and lattice relaxed in r²SCAN+rVV10 (PAW, 500 eV, and 700 eV for the lattice). They are also pressed up to 1.2 Å closer and relaxed again, and the lower minimum is kept. Stiffnesses are those between the layers' centres of mass, with each plane of atoms free to move as a whole, and that for shear is the mean of two directions. The parted layers keep the joint's lattice. Where a crystal has two unlike gaps that alternate, only one is calculated. Band gaps are found on a k-mesh, where any spin–orbit shift is r²SCAN's, and any shift to HSE06 is interpolated from a mesh that may be coarser. Energies and forces have no spin–orbit coupling or dipole correction. No other stacking, magnetic order or charge-density wave is sought.", "check_against_measurements": {"summary": "Against the shear modes of few-layer graphene, hBN and 18 stacks of chalcogenides, measured by Raman scattering or pump and probe, the mean shear stiffness was 38% off in a change between two of them, and it met the check's bar only without Bi₂Te₃ (Zhao et al., 2014), which had been set aside beforehand. It was too low in every case, and by 26 to 62% in the tellurides, among them MnBi₂Te₄ (Bartram et al., 2022), the only magnet or ternary, and one crystal's softer direction was threefold off (Froehlicher et al., 2017). Against breathing modes the normal stiffness was too low in 17 of 20 crystals, and most of its error is from Bi₂Te₃ and MnBi₂Te₄, whose measurements others contradict. The gap was 0.15 Å wider on average than 26 bulk crystals' (Crystallography Open Database), or 0.08 Å without the four whose outermost atoms are pnictogens. The work of separation missed its bar, and at 0.19 J/m² off in a change did no better than predicting none.", "properties": {"shear stiffness": {"bar": "met", "least_change_taken_as_resolved": "40%"}, "normal stiffness": {"bar": "missed, with an error in a change of 76% on all 20 crystals, against a bar of 28%, and 104% for predicting no change", "least_change_taken_as_resolved": "80%"}, "gap between the layers": {"bar": "missed, with an error in a change of 0.33 Å, against a bar of 0.15, and 0.64 for predicting no change", "least_change_taken_as_resolved": "0.35 Å"}}, "failed": {"work of separation": "an error in a change of 0.19 J/m², against a bar of 0.10 and 0.19 for predicting no change"}}, "start": "The layers began as they lie in a library's structure of the crystal, which a learned potential had relaxed. Their gap began at 3.54 Å. Once relaxed, they were pressed 1.2 Å closer and relaxed again, which led to the same energy, within 0.002 J/m².", "spins": "The calculation has no spin polarisation.", "k_mesh": [15, 11], "values": {"normal_stiffness_GPa_per_nm": 62.6, "breathing_mode_per_cm": 32.5, "breathing_mode_share_of_rigid_motion": 0.99, "shear_stiffness_GPa_per_nm": 18.4, "shear_modes_per_cm": [15.3, 19.7], "gap_between_outermost_nuclei_angstrom": 3.026, "nearest_atoms": "S–S", "nearest_distance_angstrom": 3.64, "work_of_separation_J_per_m2": 0.321, "rigid_pull_angstrom_and_J_per_m2": [[-0.362, 0.0682], [-0.182, 0.0142], [-0.002, 0.0], [0.178, 0.0093], [0.358, 0.031], [0.538, 0.0583], [0.718, 0.0868], [0.898, 0.1142], [1.078, 0.1391]], "one_layer_as_it_lies_in_the_joint": {"method": "HSE06 plus r²SCAN's spin–orbit shift", "band_gap_eV": 2.05}, "bilayer": {"method": "HSE06 plus r²SCAN's spin–orbit shift", "band_gap_eV": 2.03}}, "structure_before_relaxing": {"lattice_angstrom": [[3.6769, 0.0, 0.0], [0.0, 5.2193, 0.0], [0.0, 0.0, 30.24]], "symbols": ["Zr", "Zr", "S", "S", "S", "S", "S", "S", "Zr", "Zr", "S", "S", "S", "S", "S", "S"], "positions_angstrom": [[2.758, 0.743, 11.768], [0.919, 3.324, 9.021], [0.919, 4.904, 13.302], [0.919, 0.728, 9.909], [2.758, 3.338, 10.881], [0.919, 1.761, 13.352], [2.758, 2.305, 7.437], [2.758, 4.382, 7.487], [2.758, 4.81, 21.219], [0.919, 2.171, 18.472], [0.919, 3.751, 22.753], [0.919, 4.795, 19.359], [2.758, 2.186, 20.331], [0.919, 0.609, 22.803], [2.758, 1.153, 16.888], [2.758, 3.229, 16.938]], "layer": [0, 0, 0, 0, 0, 0, 0, 0, 1, 1, 1, 1, 1, 1, 1, 1]}, "structure": {"lattice_angstrom": [[3.636, 0.0, 0.0], [0.0, 5.1513, 0.0], [0.0, 0.0, 29.16]], "symbols": ["Zr", "Zr", "S", "S", "S", "S", "S", "S", "Zr", "Zr", "S", "S", "S", "S", "S", "S"], "positions_angstrom": [[2.727, 0.74, 11.488], [0.909, 3.316, 8.722], [0.909, 4.867, 13.068], [0.909, 0.74, 9.62], [2.727, 3.317, 10.591], [0.909, 1.785, 13.045], [2.727, 2.283, 7.151], [2.727, 4.353, 7.155], [2.727, 4.711, 20.44], [0.909, 2.136, 17.674], [0.909, 3.674, 22.007], [0.909, 4.711, 18.571], [2.727, 2.136, 19.542], [0.909, 0.593, 22.011], [2.727, 1.091, 16.117], [2.727, 3.161, 16.094]], "layer": [0, 0, 0, 0, 0, 0, 0, 0, 1, 1, 1, 1, 1, 1, 1, 1]}, "run_times": ["r²SCAN+rVV10 relaxation of the lattice in the DFT code, 2 runs (16 atoms): 192 to 322 s each on 16 vCPUs (AMD EPYC, Intel Xeon).", "r²SCAN+rVV10 relaxation, 3 runs (8 to 16 atoms): 22 to 46 s each on 16 vCPUs (AMD EPYC, Intel Xeon).", "r²SCAN+rVV10 single points, 9 runs (16 atoms): 45 to 340 s each on 16 vCPUs (AMD EPYC).", "r²SCAN+rVV10 band edges, 4 runs (8 to 16 atoms): 7 to 13 s each on 16 vCPUs (AMD EPYC).", "r²SCAN spin–orbit band edges (8 atoms): 64 s on 16 vCPUs (AMD EPYC).", "HSE06 band edges, 2 runs (8 to 16 atoms): 95 to 136 s each on 16 vCPUs (AMD EPYC).", "r²SCAN spin–orbit band edges (16 atoms): 73 s on 60 vCPUs (AMD EPYC)."]}